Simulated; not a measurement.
{"formula": "YNbO2(SeO3)2", "space_group": "Cmce", "property": "relaxed structure and formation energy", "method": {"name": "r²SCAN", "program": "dft", "known_error": "On oxides and halides in our tests, it missed measured formation enthalpies by 0.07 eV per atom and volumes by 1% on average. Its competing phases and elements may have used any of our builds. Put on one zero, their energies agreed within 0.13 meV per atom in nine of ten, but about one magnetic run in fifty ended in another state."}, "notes": ["A learned potential took the relaxation's first steps, and DFT finished it. No distortion of lower symmetry was looked for, except any that an order of spins or orbitals brings, so the crystal may be unstable against one.", "The hull is built from a list of measured and predicted phases of these elements, in the same method. Most of those were relaxed by a learned potential and then loosely by DFT, which in a few left the potential's cell as it was.", "In our tests the cohesive energies of 22 transition metals missed by 0.4 eV per atom on average, and a compound carries its elements' errors in proportion.", "A label such as Se1 counts that element's sites, in the structure's order.", "The gap in r²SCAN is typically 20 to 30% too narrow, by our tests."], "structure": {"cell": {"a": 7.582, "b": 7.964, "c": 21.573}, "sites": [["Y", "8d", 0.246, 0, 0], ["Nb", "8e", 0.25, -0.0016, 0.25], ["Se", "8f", 0, 0.147, 0.1326], ["Se", "8f", 0, 0.1851, 0.4026], ["O", "8e", 0.25, 0.2729, 0.25], ["O", "8f", 0, 0.0138, 0.5655], ["O", "8f", 0, 0.0241, 0.2713], ["O", "8f", 0, 0.0753, 0.0581], ["O", "16g", 0.1759, 0.0295, 0.1581], ["O", "16g", 0.1753, 0.2469, 0.9459]], "relaxed_in": "r²SCAN", "before_relaxation": {"source": "a calculated one from the Materials Cloud three-dimensional crystals database, as copied in the data set Massive Atomic Diversity", "space_group": "Cmce", "cell": {"a": 7.565, "b": 7.907, "c": 21.485}, "sites": [["Y", "8d", 0.2464, 0, 0], ["Nb", "8e", 0.25, 0.0044, 0.25], ["Se", "8f", 0, 0.1517, 0.1318], ["Se", "8f", 0, 0.1847, 0.4019], ["O", "8e", 0.25, 0.2751, 0.25], ["O", "8f", 0, 0.0165, 0.5654], ["O", "8f", 0, 0.0279, 0.2719], ["O", "8f", 0, 0.0754, 0.057], ["O", "16g", 0.1771, 0.0324, 0.158], ["O", "16g", 0.1773, 0.2468, 0.9457]]}}, "values": {"formation_energy_eV_per_atom": -2.139, "energy_above_hull_meV_per_atom": 0, "cohesive_energy_eV_per_atom": 5.33, "band_gap_eV": 2.79, "gap_is_direct": false, "least_direct_gap_eV": 2.81, "density_g_per_cm3": 4.77, "volume_Å3_per_atom": 13.57, "magnetic_order": "none", "dimensions_of_bonding": 3, "is_polar": false, "nearest_neighbours_Å": {"Se–O": 1.71, "Nb–O": 1.8, "Y–O": 2.33}, "neighbours": {"Y": "8 O at 2.33 to 2.40 Å", "Nb": "6 O at 1.80 to 2.19 Å [NbO₆ octahedron, uneven bonds, angles 83 to 97°]", "Se1 and Se2": "3 O at 1.71 to 1.73 Å [SeO₃ trigonal pyramid]", "O1": "2 Nb at 1.80 and 2.19 Å (180° apart)", "O2, O4 and O6": "1 Se at 1.71 to 1.73 Å and 2 Y at 2.33 to 2.40 Å", "O3": "2 Nb at 1.96 Å (150° apart)", "O5": "1 Se at 1.72 Å and 1 Nb at 2.07 Å (Se–O–Nb 126°)"}, "shortest_distances_of_other_pairs_Å": {"Y–Y": 3.73, "Nb–Nb": 3.79}, "lowest_mixture_of_other_formulas": [{"formula": "Y2(SeO3)3", "space_group": "P-1", "share_of_atoms": 0.583, "formation_energy_eV_per_atom": -2.039, "structure_is_by_analogy": true}, {"formula": "Nb2O5", "space_group": "C2/c", "share_of_atoms": 0.219, "formation_energy_eV_per_atom": -2.889, "structure_is_from": "the Materials Project"}, {"formula": "Nb2O2(Se2O5)(SeO3)2", "space_group": "Pc", "share_of_atoms": 0.198, "formation_energy_eV_per_atom": -1.531, "structure_is_from": "the Materials Project"}], "energy_above_that_mixture_meV_per_atom": -15}, "notes_on_the_results": {"notes": ["Through its 8 O, Y shares edges with 4 Y and 2 Se, and corners with 4 Se. Through its 6 O, Nb shares corners with 4 Nb (Nb–O–Nb 150 to 180°) and 2 Se. Through its 3 O, Se1 shares corners with 2 Y and 2 Nb. Through its 3 O, Se2 shares edges with 2 Y, and corners with 2 Y.", "The formation energy is relative to hcp Y (ferromagnetic in r²SCAN, unlike the real metal; the moments lower that metal by about 40 meV per Y atom), bcc Nb, trigonal Se and O₂ molecules.", "Another structure of this formula, one built by analogy with a form of YNbTe₂O₈, in space group Aea2, lies 1 meV per atom below the crystal, which counts as a tie, and has nearly the same volume.", "No moments survive from a start with parallel spins.", "The band gap is indirect, from Γ to the zone-boundary point k = (0, 1, 0). The least direct gap lies at Γ. Here k is in the reciprocal axes of the conventional cell."]}, "run_times": {"relaxation_and_ground_state": ["The learned potential PET-MAD, first guess at the structure, which DFT may not use (48 atoms): 13 s on 4 vCPUs (Intel Xeon).", "r²SCAN single point, 2 runs (48 atoms): 19 s (18 k-points, spin-polarised) and 53 s (64 k-points) on 16 vCPUs.", "r²SCAN relaxation (48 atoms, 18 k-points, 6 steps): 20 s on 16 vCPUs (AMD EPYC).", "r²SCAN single point with band energies, 2 runs (48 atoms, 18 k-points): 17 s (bands at 18 k-points) and 30 s (bands at 48 k-points) on 16 vCPUs (AMD EPYC).", "Together these used 38 vCPU-minutes."]}}